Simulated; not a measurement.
{"formula": "Ba2Mg3F10", "space_group": "C2/m", "property": "doping limits", "method": {"name": "r²SCAN supercells of the charged native defects, at one k-point, corrected for their size, and set against HSE06's band edges", "program": "VASP 6.6.1, with our DFT code for the band edges and the permittivity, and pydefect 0.10.1 for the correction", "known_error": "Where two crystals' limits differed by 0.75 eV or more, the one with the lower value had reached the higher measured carrier density in 26 of 26 p-type pairs, mostly against three oxides, and 36 of 47 n-type ones, and in wide gaps the limits can be too hopeful by 0.7 eV or more."}, "notes": ["The limits are from vacancies of Ba, Mg and F; interstitial Ba, Mg and F; the antisites F on Ba, F on Mg, Ba on F and Mg on F. Of the sites of F, only three were calculated. Net charges are in brackets, with any spin. With its electrons paired, each is taken at its usual charges, or, if it has none, at growing charges of both signs, up to one that is too great for it, and beyond 4 only as far as its ions' full charges lead. Unpaired electrons are tried where one of those states has a level for them. A listed state needn't be the defect's stable one anywhere in the gap, and at a high charge may include carriers that the host traps beside it. The supercell has 60 atoms, and its images lie 9.7 Å apart. There, at one mean-value k-point, away from Γ, VASP relaxed 106 defect structures with PBEsol, and then, with r²SCAN, each defect's best at each charge that it held. A relaxation stops, often at its first step in the second functional, once it is predicted to gain under 4 meV more in the first or 8 meV in the second, and that gain is counted. One that runs out of steps may have up to 50 meV left. The size correction (after Kumagai and Oba) uses a static permittivity of 8.7 to 11.4 by axis.", "A limit is the Fermi level at which the first of these native defects costs nothing, and says nothing of whether a dopant dissolves or is shallow. The growth may be as rich in F as the element is at 0 K, and isn't limited by the hot gas.", "The remaining notes are on the crystal's structure and ground state.", "The gap of a halide in r²SCAN is typically 25 to 35% too narrow, by our tests."], "caution": "Some of these results are doubtful; see the notes after them.", "values": {"host_band_gap_eV": 9.49, "p_type_limit_above_valence_band_eV": 0.39, "n_type_limit_below_conduction_band_eV": null, "growth_for_these_limits": "the best for each doping", "are_only_lower_bounds": true}, "structure": {"cell": {"a": 18.487, "b": 5.931, "c": 7.783, "beta": 112}, "sites": [["Ba", "4i", 0.1143, 0, 0.7203], ["Ba", "4i", 0.2172, 0, 0.3154], ["Mg", "4g", 0, 0.2465, 0], ["Mg", "4i", 0.3227, 0, 0.984], ["Mg", "4i", 0.4262, 0, 0.5456], ["F", "4e", 0.25, 0.25, 0], ["F", "4h", 0, 0.2805, 0.5], ["F", "4i", 0.0168, 0, 0.1801], ["F", "4i", 0.2634, 0, 0.7195], ["F", "4i", 0.3664, 0, 0.2566], ["F", "4i", 0.4781, 0, 0.8179], ["F", "8j", 0.1107, 0.2473, 0.0263], ["F", "8j", 0.148, 0.262, 0.4736]], "relaxed_in": "r²SCAN", "starting_structure": "a calculated one from the Materials Project"}, "ground_state": {"method": "r²SCAN", "program": "our DFT code", "energy_above_hull_meV_per_atom": 0, "magnetic_order": "none"}, "notes_on_the_results": {"notes": ["Aligned by the mean electrostatic potential, HSE06's valence-band top lies 1.08 eV below r²SCAN's, and its conduction-band bottom 0.26 eV above r²SCAN's, whose gap is 8.15 eV with the supercell's settings. The chemical potentials are bounded by the crystal's competing phases, calculated in our DFT code with r²SCAN at 0 K. Any lower form of its own formula is ignored.", "p-type limit: 0.39 eV, counted from the valence-band top into the gap. With the Fermi level there, the F vacancy (+) costs nothing. This is in the growth that favours p-type doping most, with chemical potentials, counted from the elements at 0 K, of −12.71 eV for Ba, −11.47 eV for Mg and 0.00 eV for F, in equilibrium with F₂ and solid Ba₆Mg₁₁F₃₄ from the Materials Project.", "In that growth, with the Fermi level at the valence-band top, the formation energies, in the order in which the donors would pin it, are −0.39 eV for the F vacancy (+), −0.31 eV for interstitial F (+), −0.11 eV for interstitial Mg (2+), 1.52 eV for Mg on F (3+), 3.11 eV for Ba on F (3+), 3.65 eV for interstitial Ba (3+, spin 1/2), 4.06 eV for interstitial Ba (2+), 6.76 eV for Mg on F (2+, spin 1/2), 9.14 eV for Ba on F (2+, spin 1/2), 8.95 eV for interstitial Mg (+, spin 1/2), 13.18 eV for Mg on F (+) and 17.78 eV for Ba on F (+). For interstitial Ba (+) and a lower form of Ba on F (+) there is only a rough estimate from PBEsol, by which each would pin the Fermi level later. Around the F vacancy (+), its nearest Mg (at first 1.94 Å away) moves about 0.15 Å outwards.", "n-type limit: not settled, since the whole cell rearranged around one form of F on Ba (3−), which might pin first. The structures that did settle put it at 1.14 eV or more, counted from the conduction-band bottom into the gap. With the Fermi level at that value, the Ba vacancy (2−) costs nothing. This is with chemical potentials, counted from the elements at 0 K, of −0.98 eV for Ba, 0.00 eV for Mg and −5.79 eV for F, in equilibrium with elemental Mg and solid BaF₂ from the Materials Project.", "In that growth, with the Fermi level at the conduction-band bottom, the formation energies, in the order in which the acceptors would pin it, are −2.29 eV for the Ba vacancy (2−), −1.95 eV for the Mg vacancy (2−), −0.69 eV for interstitial F (−), −1.44 eV for F on Ba (3−), −0.35 eV for the F vacancy (−), 4.73 eV for Mg on F (3−), 4.27 eV for F on Ba (2−, spin 1/2), 4.45 eV for Mg on F (2−, spin 1/2), 5.19 eV for F on Mg (2−, spin 1/2), 4.05 eV for Mg on F (−), 5.42 eV for the Mg vacancy (−, spin 1/2), 6.54 eV for the Ba vacancy (−, spin 1/2), 8.10 eV for Ba on F (−), 11.30 eV for F on Mg (−) and 11.37 eV for F on Ba (−). Where a defect costs more at a greater charge, by these energies it never takes that charge with the Fermi level in the gap. For F on Mg (3−), Ba on F (3−), Ba on F (2−), a lower form of Mg on F (3−) and a lower form of Mg on F (2−, spin 1/2) there is only a rough estimate from PBEsol, by which each would pin the Fermi level later. Around the Ba vacancy (2−), its 12 nearest F (at first 2.72 to 3.02 Å away) move about 0.15 Å outwards.", "HSE06 often falls short in a gap this wide. DD-RSH-CAM, a hybrid whose exact exchange follows the crystal's screening in r²SCAN, puts the band edges 13.4 eV apart, by our DFT code and without spin–orbit coupling. With its edges in place of HSE06's, the same defects would give a p-type limit of 3.31 eV. That can't be trusted across so large a difference, but the limits from HSE06 are probably too hopeful.", "F on Ba (+), F on Mg (+) and Ba on F (4+) are left out, since each doesn't hold that charge here, and takes electrons from the valence band or from distant atoms. Whether a defect holds a charge was tested only in PBEsol or r²SCAN, so a state that is left out might be held with the Fermi level between r²SCAN's band edge and HSE06's. The p-type limit lies beyond r²SCAN's own band edge, so such a state could pin the Fermi level sooner. One of the runs for F on Mg (−) gave no usable energy, so a cheaper form may have been missed. A hole or an electron in a wide orbital that is made of a band's own states is taken to move with that band's edge from r²SCAN to HSE06. The formation energies above include that change, which is 0.26 eV for interstitial Mg (+, spin 1/2) and 1.08 eV for the Ba vacancy (−, spin 1/2).", "A self-trapped hole in the perfect crystal, which isn't counted here, costs nothing with the Fermi level 1.97 eV above the valence-band top, so by this method it pins the Fermi level there first."]}, "run_times": {"this_property": ["Our DFT code, r²SCAN single point (30 atoms, 24 k-points): 8 s on 16 vCPUs (Intel Xeon).", "Our DFT code, HSE06 single point with band energies (30 atoms, 16 k-points, bands at 1 k-point): 2.1 min on 16 vCPUs (AMD EPYC).", "Our DFT code, r²SCAN single point with band energies (30 atoms, 48 k-points, bands at 4 k-points): 13 s on 16 vCPUs (AMD EPYC).", "Our DFT code, r²SCAN DFPT Γ-point phonons, permittivity and Born charges with their ground state (30 atoms, 24 k-points, further k-points of its own for the field's response): 5 s on one H100 GPU.", "pydefect, finite-size charge corrections, 132 runs: 2 to 4 s each on 4 vCPUs, summing to 5.0 min.", "Our DFT code, r²SCAN DFPT permittivity and Born charges with their ground state (30 atoms, 24 k-points, further k-points of its own for the field's response): 4 s on one H100 GPU.", "Our DFT code, RPA@r²SCAN dielectric matrix at one q-point with its ground state (30 atoms, 3 k-points, 1,651 empty bands, 150 eV screening cutoff): 61 s on 16 vCPUs (AMD EPYC).", "Our DFT code, DD-RSH-CAM single point (30 atoms, 16 k-points): 1.8 min on 16 vCPUs (AMD EPYC).", "Our DFT code, DD-RSH-CAM's screened stand-in single point with band energies (30 atoms, 16 k-points, bands at 1 k-point): 2.2 min on 16 vCPUs (AMD EPYC).", "Its runs, timed or not, include those on the perfect crystal, and any on an element, but not those behind its hull of competing phases."]}}